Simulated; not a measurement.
{"formula": "Sr4CaFe2O6S2", "space_group": "P-4m2", "property": "electric field gradients and quadrupole couplings", "method": {"name": "r²SCAN", "program": "dft", "known_error": "In our tests on 74 crystals, none a known magnet or with a U, 83 quadrupole couplings lay typically 10% from the measured ones, but small ones can be far off, and in four salts with nearly degenerate d orbitals Fe's Mössbauer splittings were mostly 1.6 to 3 times too large."}, "notes": ["The gradients are for atoms at rest. Vzz is the tensor's principal value of largest size. A coupling is the size of eQVzz/h, for the isotope's tabulated quadrupole moment Q (Stone, IAEA, INDC(NDS)-0833, 2021). A site's number counts its element's sites in the structure's order.", "The gradients are those of the magnetic state, whose order, uneven filling of the orbitals or slight distortion can give a site a gradient or an asymmetry that the structure's symmetry forbids. Where it makes a site's atoms differ, the largest is given. An NQR line leaves out the hyperfine field of that order, which would split it.", "The remaining notes are on the crystal's structure and ground state.", "r²SCAN can choose the wrong magnetic order, or give one to a crystal that really has none."], "caution": "The crystal's structure or ground state is in some doubt; see the notes after the results.", "values": {"sites": {"Sr1": {"Vzz_1e21_V_per_m2": -0.25, "asymmetry": 0.14, "isotope": "87Sr", "quadrupole_coupling_size_MHz": 1.82, "highest_NQR_line_MHz": 0.303}, "Sr2": {"Vzz_1e21_V_per_m2": -5.1, "asymmetry": 0.01, "isotope": "87Sr", "quadrupole_coupling_size_MHz": 37.6, "highest_NQR_line_MHz": 6.26}, "Ca": {"Vzz_1e21_V_per_m2": -3.14, "asymmetry": 0.0, "isotope": "43Ca", "quadrupole_coupling_size_MHz": 3.1, "highest_NQR_line_MHz": 0.665}, "Fe": {"Vzz_1e21_V_per_m2": 3.27, "asymmetry": 0.02}, "O1": {"Vzz_1e21_V_per_m2": 5.42, "asymmetry": 0.78, "Vzz_axis": "at right angles to c (towards a neighbouring Fe)", "isotope": "17O", "quadrupole_coupling_size_MHz": 3.35, "highest_NQR_line_MHz": 0.919}, "O2": {"Vzz_1e21_V_per_m2": 5.42, "asymmetry": 0.77, "Vzz_axis": "at right angles to c (towards a neighbouring Fe)", "isotope": "17O", "quadrupole_coupling_size_MHz": 3.35, "highest_NQR_line_MHz": 0.921}, "O3": {"Vzz_1e21_V_per_m2": 1.42, "asymmetry": 0.02, "Vzz_axis": "along c (towards a neighbouring Fe)", "isotope": "17O", "quadrupole_coupling_size_MHz": 0.881, "highest_NQR_line_MHz": 0.264}, "S": {"Vzz_1e21_V_per_m2": 1.59, "asymmetry": 0.29, "isotope": "33S", "quadrupole_coupling_size_MHz": 2.67, "highest_NQR_line_MHz": 1.35}}}, "structure": {"cell": {"a": 3.898, "c": 16.733}, "sites": [["Sr", "2g", 0, 0.5, 0.2047], ["Sr", "2g", 0, 0.5, 0.4173], ["Ca", "1a", 0, 0, 0], ["Fe", "2g", 0, 0.5, 0.6775], ["O", "2e", 0, 0, 0.3021], ["O", "2f", 0.5, 0.5, 0.3023], ["O", "2g", 0, 0.5, 0.5643], ["S", "2g", 0, 0.5, 0.8877]], "relaxed_in": "r²SCAN", "starting_structure": "a calculated one from the Alexandria database"}, "ground_state": {"method": "r²SCAN", "program": "dft", "energy_above_hull_meV_per_atom": 61, "magnetic_order": "antiferromagnetic"}, "notes_on_the_results": {"notes": ["By Löwdin's projections, O1's p orbital along the axis of Vzz holds 1.63 electrons, and the two across it 1.72 each on average; O2's p orbital along the axis of Vzz holds 1.63 electrons, and the two across it 1.72 each on average; O3's p orbital along the axis of Vzz holds 1.65 electrons, and the two across it 1.69 each on average. These counts move charge from anions to cations, so they compare only between sites with like neighbours, and to about 0.03 electron. In our tests an imbalance of under 0.2 electron followed the gradient poorly.", "The remaining notes are on the crystal's structure and ground state.", "Without a U, the gap in r²SCAN of a compound with moments on an open d shell can be several times too narrow."]}, "run_times": {"this_property": ["r²SCAN single point with electric field gradients (30 atoms, 100 k-points, spin-polarised): 99 s on 16 vCPUs (AMD EPYC).", "r²SCAN single point (30 atoms, 100 k-points, spin-polarised): 2.3 min on 16 vCPUs (AMD EPYC).", "Together these used 63 vCPU-minutes."]}}